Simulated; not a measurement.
{"formula": "C11H9N3O2S", "space_group": "P2_1", "property": "effective masses", "method": {"name": "r²SCAN+rVV10 without spin–orbit coupling or phonons, as the bare bands' conductivity masses, averaged over each edge's carriers at 300 K", "program": "The DFT code and BoltzTraP2 26.3.1"}, "notes": ["A carrier's mass is the harmonic mean over directions.", "The distance to the next band is the least at one k-point, among the states within 0.1 eV of the edge.", "A density-of-states mass gives the effective density of states at 300 K, and can lie under the conductivity mass where a band isn't parabolic.", "Values are capped at 50 mₑ. A heavier mass is only rough, and the interpolation's noise can make it far too light.", "Coordinates of k are in the reciprocal axes of the conventional cell."], "caution": "Some of these results are doubtful; see the notes after them.", "structure": {"cell": {"a": 5.911, "b": 5.554, "c": 16.856, "beta": 92.42}, "sites": [["C", "2a", 0.0208, 0, 0.2025], ["C", "2a", 0.0945, 0.832, 0.1447], ["C", "2a", 0.1404, 0.4842, 0.0549], ["C", "2a", 0.2134, 1.0103, 0.4315], ["C", "2a", 0.2671, 0.8532, 0.3709], ["C", "2a", 0.2947, 0.8385, 0.1054], ["C", "2a", 0.3202, 0.6399, 0.0541], ["C", "2a", 0.3598, 0.2018, 0.4467], ["C", "2a", 0.4042, 0.5773, 0.6603], ["C", "2a", 0.4526, 0.7369, 0.5985], ["C", "2a", 0.4548, 0.8789, 0.3249], ["H", "2a", 0.0652, 0.9813, 0.4657], ["H", "2a", 0.1288, 0.1559, 0.2152], ["H", "2a", 0.1146, 0.3191, 0.0219], ["H", "2a", 0.1171, 0.7647, 0.6925], ["H", "2a", 0.327, 0.3262, 0.4945], ["H", "2a", 0.342, 0.8892, 0.5873], ["H", "2a", 0.419, 0.98, 0.1151], ["H", "2a", 0.4662, 0.6115, 0.0186], ["H", "2a", 0.4884, 0.7519, 0.2784], ["O", "2a", 0.0503, 0.1277, 0.6053], ["O", "2a", 0.1615, 0.5105, 0.3008], ["N", "2a", 0.1168, 0.6511, 0.3541], ["N", "2a", 0.1629, 0.461, 0.7607], ["N", "2a", 0.2192, 0.6202, 0.705], ["S", "2a", 0.0614, 0.0783, 0.8819]], "relaxed_in": "r²SCAN+rVV10", "starting_structure": "a measured one from the Crystallography Open Database"}, "values": {"electron_mass_mₑ": 4.6, "electron_masses_by_direction_mₑ": {"along a": 2.2, "along b": 4.9, "normal to the ab plane": "over 50"}, "electron_density_of_states_mass_mₑ": 3.7, "effective_density_of_conduction_states_at_300_K_per_cm3": 1.8e+20, "conduction_bottom_at": "zone-boundary point k = (0.5, 0, −0.5)", "distance_to_the_next_conduction_band_eV": 0.06, "hole_mass_mₑ": 3.4, "hole_masses_by_direction_mₑ": {"at 32° from [10−1]": 1.5, "at 19° from [101]": 5.1, "along b": 23}, "hole_density_of_states_mass_mₑ": 5.4, "effective_density_of_valence_states_at_300_K_per_cm3": 3.1e+20, "valence_top_at": "Γ", "distance_to_the_next_valence_band_eV": 0.0}, "ground_state": {"method": "r²SCAN+rVV10", "program": "dft", "energy_above_hull_meV_per_atom": 389, "magnetic_order": "none"}, "notes_on_the_results": {"notes": ["Electrons, whose edge lies at the zone-boundary point k = (0.5, 0, −0.5): 2.23 mₑ along a, 4.89 along b and 660 normal to the ab plane, with a harmonic mean of 4.58. Their density-of-states mass, with all bands and valleys, is 3.69 mₑ. At the edge's own wavevector, the next band lies 0.11 eV higher. Among the states within 0.1 eV of the edge, that vertical distance falls to about 0.06 eV.", "The gap of these bands, 1.00 eV, is well under HSE06's with spin–orbit coupling, 1.71, so their edges may be other states than the real ones, or have other shapes.", "The remaining notes are on the crystal's structure and ground state.", "In our tests on crystals of molecules, so narrow a gap in r²SCAN+rVV10 was typically 25 to 40% narrower than HSE06's, which may itself be too narrow."], "on_the_method": {"known_error": "We have no test on crystals of molecules or on bands as narrow as its electrons' and holes', whose masses depend strongly on the functional, and whose real carriers often hop as small polarons."}}, "run_times": {"this_property": ["r²SCAN+rVV10 single point with band energies, 7 runs (52 atoms, 18 k-points): from 6 s (bands at 1 k-point) to 4.0 min (bands at 320 k-points) on 16 vCPUs, summing to 11 min.", "BoltzTraP2, band interpolation and Boltzmann transport (52 atoms, 4 bands, 481 irreducible k-points): 13 s on 4 vCPUs (AMD EPYC).", "Together these used 2.8 vCPU-hours."]}}